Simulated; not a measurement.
{"formula": "Y13In2", "space_group": "P-1", "property": "magnetic ground state among collinear orders", "method": {"name": "r²SCAN", "program": "dft", "known_error": "On metals with no moment on V to Ni or in an f shell in our tests, it told rightly whether a magnet has a net moment or is an antiferromagnet in 4 of 7, gave moments to 7 of 18 that have no magnetic order, and made weak magnets' moments several times too large. Its competing phases and elements may have used any of our builds. Put on one zero, their energies agreed within 0.13 meV per atom in nine of ten, but about one magnetic run in fifty ended in another state."}, "notes": ["The moments are spins alone, and a site's is that within a sphere whose radius is about 0.4 of its atom's shortest bond.", "A label such as Y2 counts that element's sites, in the structure's order.", "r²SCAN can give a metal moments that are too large, or that the real one lacks, and can choose the wrong order."], "caution": "Some of these results are doubtful; see the notes after them.", "structure": {"cell": {"a": 6.775, "b": 8.631, "c": 9.027, "alpha": 66.33, "beta": 79.07, "gamma": 82.95}, "sites": [["Y", "1a", 0, 0, 0], ["Y", "2i", 0.1192, 0.4841, 0.735], ["Y", "2i", 0.2022, 0.2263, 0.1507], ["Y", "2i", 0.253, 0.9426, 0.5768], ["Y", "2i", 0.305, 0.6575, 0.9707], ["Y", "2i", 0.3638, 0.4127, 0.3909], ["Y", "2i", 0.4891, 0.1472, 0.7912], ["In", "2i", 0.0591, 0.7702, 0.3756]], "relaxed_in": "r²SCAN", "starting_structure": "a calculated one from the Alexandria database"}, "values": {"magnetic_order": "antiferromagnetic", "kind_of_order_is_decided_in_this_method": false, "net_moment_μB_per_formula_unit": 0.0, "site_moments_μB": {"Y2": [0.17, -0.17], "Y4": [0.23, -0.23], "Y5": [0.17, -0.17], "Y6": [0.12, -0.12], "Y7": [0.2, -0.2]}, "list_of_orders": [{"order": "the ground state's order (spins opposed in all of the Y2–Y6 pairs at 3.49 Å, all of the Y7–Y7 pairs at 3.59 Å, all of the Y6–Y6 pairs at 3.75 Å and all at 5.25 Å)", "energy_meV_per_magnetic_atom": -4.6}, {"order": "spins opposed in all of the Y7–Y7 pairs at 3.59 Å, none of the Y6–Y6 pairs at 3.75 Å and all at 5.25 Å (0.2 μB on only half of the Y)", "energy_meV_per_magnetic_atom": -1.9}, {"order": "spins opposed in all of the Y2–Y3 pairs at 3.44 Å (0.2 μB on only 1/3 of the Y)", "energy_meV_per_magnetic_atom": -1.8}, {"order": "parallel spins (0.2 μB on only half of the Y)", "energy_meV_per_magnetic_atom": 0}]}, "ground_state": {"method": "r²SCAN", "program": "dft", "energy_above_hull_meV_per_atom": 54}, "notes_on_the_results": {"notes": ["By their coarse meshes of k-points, the list's energies can be several meV off.", "The magnetic order is undecided, since the lowest states are too close to rank with confidence. One of them has a net moment of 1.0 μB per formula unit, and the values are for another. Spins are opposed in all of the Y2–Y6 pairs at 3.48 Å and in none of the Y2–Y5 pairs at 3.49 Å.", "This is the lowest state found from 40 collinear starts. The list's distances and energies, per magnetic atom, are from rougher runs with fewer k-points, on the structure relaxed from parallel spins. With the two compared states relaxed and with the full k-points, this state lies 5.7 meV per magnetic atom below parallel spins. The list leaves out further states, from −1.8 up. The atoms that count as magnetic here are 77% of the Y."]}}